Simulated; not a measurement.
{"material": "amorphous Sb₅₁Si₁₃Te₃₆", "nominal_atomic_percent": {"Sb": 51.0, "Si": 13.0, "Te": 36.0}, "how_its_cells_were_made": "A learned potential (a NEP) cooled 6 melts of about 100 atoms (starting temperature 1200 K) at 0.7 K/ps, under 0.3 GPa, and another, PET-MAD, annealed them. VASP, in r²SCAN+rVV10 without spin, then relaxed each glass's atoms and volume at 0 K. The melts were cooled under a load, which was chosen to bring six trial glasses near their measured densities. So fast a quench leaves more disorder than a real glass has, and the composition may really crystallise or unmix.", "cell": "Number 1 of 6. One cell's values scatter about the glass's.", "atoms_in_the_cell": {"Sb": 50, "Si": 13, "Te": 35}, "structure": {"method": "A learned potential's quench, last relaxed in r²SCAN+rVV10 by our DFT code.", "cubic_cell_side_angstrom": 14.832, "positions_angstrom": {"Sb": [[13.34, 12.0, 13.56], [8.26, 0.85, 12.34], [13.08, 1.61, 14.78], [0.02, 8.12, 0.32], [2.04, 3.61, 12.46], [13.95, 1.93, 3.08], [4.91, 6.89, 5.58], [13.64, 11.22, 2.64], [10.76, 12.67, 12.16], [2.39, 6.37, 0.39], [4.29, 11.11, 11.14], [13.87, 4.42, 14.47], [14.11, 8.76, 7.36], [4.89, 5.6, 10.22], [12.9, 10.2, 9.65], [9.7, 8.03, 8.56], [14.73, 14.39, 12.71], [4.36, 4.49, 4.04], [3.67, 13.91, 11.52], [1.59, 1.34, 9.06], [0.57, 5.51, 9.79], [4.45, 2.79, 11.07], [9.48, 4.68, 9.8], [1.26, 8.89, 3.35], [6.95, 10.24, 1.14], [9.17, 3.55, 14.16], [11.02, 0.98, 11.46], [8.96, 9.28, 5.45], [11.99, 5.23, 1.7], [6.72, 11.95, 7.83], [3.08, 7.32, 12.55], [5.45, 2.22, 13.78], [8.28, 2.48, 5.1], [0.15, 7.62, 12.32], [10.11, 0.65, 8.75], [3.98, 9.81, 13.71], [11.86, 8.99, 1.87], [9.28, 13.84, 14.4], [2.67, 10.54, 5.32], [11.13, 3.81, 12.03], [7.45, 2.0, 2.36], [9.76, 11.0, 1.19], [1.09, 13.56, 10.2], [14.63, 2.84, 10.76], [2.37, 13.78, 14.07], [6.58, 8.35, 13.77], [12.09, 11.76, 5.03], [7.49, 5.97, 11.52], [11.72, 7.76, 10.61], [9.64, 6.22, 0.3]], "Si": [[2.54, 6.72, 6.71], [13.01, 0.41, 6.99], [7.86, 9.73, 12.01], [7.7, 8.24, 10.2], [5.84, 3.28, 5.82], [6.38, 4.4, 2.33], [8.28, 5.8, 2.51], [3.89, 14.33, 6.07], [1.59, 14.35, 5.42], [0.39, 1.04, 6.76], [6.03, 11.98, 3.45], [6.7, 11.77, 11.88], [5.72, 13.93, 4.67]], "Te": [[0.5, 12.17, 6.23], [2.64, 1.79, 14.63], [9.52, 5.01, 4.57], [13.06, 6.22, 8.28], [10.32, 9.83, 12.73], [0.38, 10.23, 11.35], [7.39, 8.07, 3.15], [12.66, 13.54, 8.75], [10.86, 2.56, 1.53], [0.71, 6.62, 4.97], [12.46, 13.32, 1.12], [7.46, 13.7, 10.4], [4.6, 1.63, 7.32], [3.87, 12.67, 7.97], [0.21, 3.18, 5.53], [2.4, 4.47, 7.94], [3.46, 12.01, 3.01], [1.12, 14.72, 2.96], [4.96, 0.87, 2.99], [6.13, 10.41, 5.47], [7.71, 14.21, 6.26], [9.92, 10.77, 7.92], [5.78, 8.84, 8.73], [6.54, 12.82, 14.21], [11.85, 2.58, 7.61], [5.52, 4.87, 14.79], [1.12, 10.7, 0.3], [7.89, 2.54, 9.08], [11.91, 14.6, 4.78], [1.95, 8.58, 8.37], [3.74, 8.01, 2.26], [0.57, 4.15, 2.01], [11.68, 8.31, 4.56], [6.32, 5.25, 7.47], [9.43, 11.78, 3.88]]}}, "density": {"method": "The volume that VASP's r²SCAN+rVV10 gave after the learned potential's quench.", "known_error": "It was about 4% under the measured density in 32 chalcogenide glasses and films.", "g_per_cm3": 5.56}, "thermal_conductivity": {"method": "Calculated by the harmonic theory of Allen and Feldman, in r²SCAN+rVV10 without spin, by our plane-wave PAW DFT code. That relaxed the cell's atoms again at its volume, to 0.003 eV/Å, and found its force constants by perturbation theory, at 300 eV and Γ. They were interpolated to 4×4×4 wavevectors. The long-ranged forces of the Born charges are left out in this cell, where the filled and empty levels at that k-point, which may be a defect's, lie within 0.5 eV, and the levels there are smeared by 0.05 eV. A mode's diffusivity sums its couplings to the others by the heat flux, and we gave that sum's delta function a Gaussian's standard deviation of 0.31 meV, which is four spacings of the lower half of the modes. The modes have Bose–Einstein statistics, and the structure is frozen at every temperature. Anharmonicity, the long free paths of sound waves, any electrons' heat and a film's interfaces are left out.", "known_error": "It usually reads low, and it failed its check on changes. For about 35 chalcogenide glasses and films at room temperature, it gave a median of about 0.75 of the measured value, and 0.6 to 1.15 for eight in ten. Most bulk selenides read about 0.7, as did Ge₂Sb₂Te₅, the best-measured film, while one laboratory's films and two Te-rich glasses mostly read high. It followed the changes among bulk Ge–Ga–Se glasses, but among like tellurides it did worse than assuming none. Other temperatures are unchecked, and many such glasses soften or crystallise below 600 K.", "cautions": ["Some of these results are doubtful; see the notes after them."], "at_300_k_w_per_m_k": 0.15, "along_x_y_and_z_at_300_k_w_per_m_k": [0.151, 0.16, 0.14], "by_temperature_w_per_m_k": {"100 K": 0.142, "150 K": 0.147, "200 K": 0.149, "250 K": 0.15, "300 K": 0.15, "400 K": 0.151, "500 K": 0.151, "600 K": 0.151}, "notes_on_the_results": {"cautions": ["In this cell, some interpolated modes away from Γ are imaginary, and are left out."]}}, "run_times": ["r²SCAN+rVV10 relaxation, perturbation theory and Allen–Feldman sums in our DFT code (98 atoms): 958 s on 16 vCPUs (AMD EPYC)."]}